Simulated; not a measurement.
{"formula": "CeIr2", "space_group": "Fd-3m", "property": "surface energy and work function", "of": {"face": "(1 1 0)", "termination": "half a plane of CeIr, with Ir at 1.34 Å beneath it as cut"}, "method": {"name": "r²SCAN on a slab", "program": "dft", "known_error": "In our r²SCAN tests on four faces of Fe and Ni, work functions were 0.25 to 1.0 eV too low, and Fe's mean surface energy matched measurement; other magnets' are untested."}, "notes": ["The slab was started in the crystal's magnetic order, and no other was tried at the face.", "Its f electrons can settle in other orbitals than the crystal's, which isn't checked directly. In our tests that moved a metal's surface energy by about 0.1 J/m², and made an oxide's far too high.", "The surface stress is rough: in our test on one face of a metal, it went from 0.8 to 1.9 N/m with the mesh and the thickness.", "The moments are sizes, for each element's outermost atoms, however deep those lie. Each is within a sphere whose radius is about 0.4 of its atom's shortest bond, so a change in that bond at the face changes the value by that alone.", "The cut leaves half of one plane on each side, and a face that ends in a whole plane can have very different values.", "The cut breaks 39.3 Ce–Ir (3.14 Å), 19.7 Ir–Ir (2.68 Å) and 9.8 Ce–Ce (3.28 Å) bonds per nm², for the two new faces together.", "The slab is bare and stoichiometric. A learned potential (PET-OMat) chose its cut and starting positions, from which r²SCAN relaxed it. A reconstruction may have been missed, and no other thickness was tried.", "The values leave out spin–orbit coupling.", "The remaining notes are on the crystal's structure and ground state.", "r²SCAN leaves the 4f electron of trivalent Ce at the Fermi level, which can make an insulator a metal. A partly filled 4f shell has several states in r²SCAN, and a calculation can end in one that is up to 0.1 eV per atom above the lowest."], "caution": "Some of these results are doubtful; see the notes after them.", "structure": {"origin_choice": 2, "cell": {"a": 7.584}, "sites": [["Ce", "8a", 0.125, 0.125, 0.125], ["Ir", "16d", 0.5, 0.5, 0.5]], "relaxed_in": "r²SCAN", "starting_structure": "a calculated one from the Materials Project", "slab": {"atoms": 24, "thickness_A": 10.7, "surface_cell": {"a": 5.36, "b": 7.58, "gamma": 90.0}}}, "values": {"surface_energy_J_per_m2": 1.93, "work_function_eV": 3.06, "tensile_surface_stress_averaged_over_directions_N_per_m": 1.9, "outer_atoms_move_out_from_slab_middle_A": {"Ce": -0.17, "Ir": -0.4}, "moment_within_spheres_of_topmost_atoms_μB": {"Ce": 0.85}, "their_moment_within_spheres_in_the_crystal_μB": {"Ce": 0.36}}, "ground_state": {"method": "r²SCAN", "program": "dft", "energy_above_hull_meV_per_atom": 0, "magnetic_order": "ferromagnetic", "kind_of_order_is_decided_in_this_method": false}, "notes_on_the_results": {"notes": ["Those differ slightly, which adds to the error of any difference between the runs, and can by itself fail a check.", "Another cut of this face gives 2.01 J/m², as the mean of its two sides.", "Another cut of this face gives 1.84 J/m².", "The remaining notes are on the crystal's structure and ground state.", "The magnetic order is undecided, since the lowest states are too close to rank with confidence. DFT often gives a metal weak moments that the real one lacks, so this one's may not be real."]}, "run_times": {"this_property": ["The learned potential PET-OMat, first guess at the structure, which DFT may not use (6 atoms): 12 s on 4 vCPUs (AMD EPYC).", "The learned potential PET-OMat, screening and relaxations of candidate slabs, 3 runs (at most 96 atoms): from 38 s (1 face) to 3.7 min (7 faces) on 16 vCPUs, summing to 5.1 min.", "r²SCAN relaxation in a fixed cell, 2 runs (18 atoms, 49 k-points, spin-polarised, cell with vacuum): 3.5 min (5 steps) and 15 min (4 steps) on 16 vCPUs.", "r²SCAN relaxation in a fixed cell (36 atoms, 28 k-points, spin-polarised, cell with vacuum, 8 steps): 3.9 h on 32 vCPUs (Intel Xeon).", "r²SCAN single point, with its SCF unconverged, 3 runs (spin-polarised, cell with vacuum): from 10 min (18 atoms, 121 k-points) to 66 min (36 atoms, 66 k-points) on 16 vCPUs (Intel Xeon), summing to 1.9 h.", "r²SCAN single point (18 atoms, 121 k-points, spin-polarised, cell with vacuum): 12 min on 16 vCPUs (AMD EPYC).", "r²SCAN single point, 2 runs (spin-polarised, cell with vacuum): 34 min (18 atoms, 121 k-points) and 2.1 h (36 atoms, 66 k-points) on 32 vCPUs (Intel Xeon).", "r²SCAN single point, 8 runs (spin-polarised): from 1.8 min (6 atoms, 1,815 k-points) to 7.1 min (12 atoms, 1,152 k-points) on 4 vCPUs, summing to 33 min.", "r²SCAN single point, 6 runs (spin-polarised): from 95 s (12 atoms, 990 k-points) to 5.0 min (24 atoms, 88 k-points, cell with vacuum) on 16 vCPUs, summing to 19 min.", "r²SCAN relaxation in a fixed cell, with its SCF unconverged (36 atoms, 28 k-points, spin-polarised, cell with vacuum): 28 min on 16 vCPUs (Intel Xeon).", "r²SCAN relaxation in a fixed cell (36 atoms, 25 k-points, spin-polarised, cell with vacuum, 7 steps): 11 s on one H100 GPU.", "r²SCAN relaxation in a fixed cell, 3 runs (24 atoms, 35 k-points, spin-polarised, cell with vacuum): from 54 s (5 steps) to 4.3 min (8 steps) on 16 vCPUs, summing to 6.6 min.", "Together these used 266 vCPU-hours and 11 s of an H100.", "These runs were for 7 cuts of its faces together."]}}